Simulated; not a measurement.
{"material": "P4/mbm Nb₃B₂(111) on Fm-3m Pb(100)", "family": "joints between two conductors", "design": {"substrate": "Pb", "film": "Nb3B2", "fit": 1}, "method": "One abrupt interface between two stoichiometric slabs in vacuum, at 0 K, with the film strained to the substrate. Indices are on the axes of each space group's standard setting. Each crystal was relaxed beforehand in r²SCAN+rVV10 in VASP. The learned potential PET-MAD ranked its faces and endings, and with D3 chose the arrangement, and but for magnetic metals and some other magnets set the film's thinning and inner displacements and each slab's far face, which DFT holds as they are. r²SCAN+rVV10 in our DFT code (PAW, 480 eV, dipole correction) relaxed up to 6 Å on each side of the interface, and the same atoms of each slab alone, for up to three pairs of endings. The values are those of the pair with the highest work of separation less the cost of its two cuts, which is the potential's less what the bare slabs gain in DFT.", "check_against_measurements": {"summary": "The works were compared with published values for 30 pairs. The 6 pairs of solid elements, whose values rest on estimated surface energies, were 0.27 J/m² off (root mean square), but the 24 of a metal on a carbide, nitride or boride, mostly measured as liquid drops and then raised by 28% (the median by which the solid metals' calculated surface energies exceed their liquids' measured surface tensions), were 1.3 J/m² too high on average, and their differences hardly beat predicting none (1.15 against 1.26 J/m²). The work functions of 41 faces, nearly all of elements, were 0.31 eV off, and 0.11 eV too low on average. Works between other compounds, and the distance, are unchecked. About a fifth of the library was added after this comparison: most of its magnets, ordered alloys and semimetals, every crystal of over 24 atoms, and those with Pr, Nd or a noble gas.", "properties": {"work of separation": {"bar": "missed, with an error in a change of 1.18 J/m², against a bar of 0.45 and 1.44 for predicting no change", "least_change_taken_as_resolved": "1.45 J/m²"}, "contact potential": {"bar": "missed, with an error in a change of 0.41 eV, against a bar of 0.30 and 0.82 for predicting no change", "least_change_taken_as_resolved": "0.45 eV"}}}, "warnings": ["Nothing tests whether the two crystals would react, or whether this interface could be grown. Other faces, endings or oxygen contents can give very different values."], "caution": "Some of these results are doubtful; see the notes after them.", "substrate": {"formula": "Pb", "space_group": "Fm-3m", "lattice_lengths_A": [4.963, 4.963, 4.963], "face": "(100)", "cells_in_the_ending": 1, "outer_planes_before_relaxing": "Pb, Pb at 2.5 Å", "bare_work_function_eV": 3.82}, "film": {"formula": "Nb3B2", "space_group": "P4/mbm", "lattice_lengths_A": [6.195, 6.195, 3.289], "face": "(111)", "cells_in_the_ending": 1, "outer_planes_before_relaxing": "NbB, Nb₄ at 0.9 Å, NbB at 1.8 Å, B₂ at 2.3 Å", "note": "The lattice lengths are the unstrained crystal's, and the bare levels the strained film's.", "bare_work_function_eV": 4.07}, "fit": "2 cells of Nb₃B₂(111) on 8 of Pb(100), with [01-1] along [011], in 98.5 Å² and 140 atoms; the film is strained by +3.3% and −0.7% in the plane and −0.4% along its normal", "values": {"work_of_separation_J_per_m2": 2.38, "shortest_distance_across_A": 2.34, "contact_potential_eV": 0.25}, "standard_errors": {"contact_potential_eV": 0.04, "shortest_distance_across_A": 0.17}, "definitions": {"work_of_separation_J_per_m2": "The energy to part the interface into two relaxed slabs, with the film still strained.", "shortest_distance_across_A": "The shortest distance between an atom of the substrate and one of the film.", "contact_potential_eV": "The film's work function less the substrate's, on the bare faces that join.", "standard_errors": "Rough allowances for tied endings, a field in a slab, charge in r²SCAN's bands or a semimetal's gap on the k-mesh. They aren't statistical, and leave out the method's own error."}, "search": ["the learned potential PET-MAD, with D3's dispersion, relaxed 30 placings of 3 pairs of endings, and has a work of separation of 2.44 J/m² for this one", "Nb₃B₂ ends, before relaxing and in one cell of its face, in NbB, Nb₄ at 0.9 Å, NbB at 1.8 Å, B₂ at 2.3 Å"], "other_endings": ["in the same DFT with Nb₃B₂ ending in B, Nb₄ at 0.8 Å, NbB at 1.6 Å, B₂ at 2.1 Å, which ranks 0.12 J/m² behind: contact potential +0.32 eV and work of separation 2.38 J/m² (its joined cell's furthest atom, of Pb, moved 1.61 Å; less sure, for a rearranged joined cell)", "in the same DFT with Nb₃B₂ ending in B₂, NbB at 0.5 Å, Nb₄ at 1.3 Å, NbB at 2.2 Å, which ranks 0.35 J/m² behind: contact potential +1.01 eV and work of separation 2.03 J/m² (its joined cell's furthest atom, of Pb, moved 1.23 Å; less sure, for a rearranged joined cell)", "another pair of endings ties with the first, in this ranking or in the potential's alone, so its values could have come first"], "bonding": "shortest distance across 2.34 Å (B–Pb, the film's atom first); contacts within 1.17 times their covalent radii and 0.7 Å of both atoms' shortest: B–Pb 2.0 per nm² at 2.34–2.38 Å, Nb–Pb 20.3 per nm² at 2.95–3.34 Å", "structure": {"cell_A": [[-7.018, 0.0, 0.0], [-3.509, -14.036, 0.0], [0.0, 0.0, 38.4]], "symbols": "Pb Pb Pb Pb Pb Pb Pb Pb Pb Pb Pb Pb Pb Pb Pb Pb Pb Pb Pb Pb Pb Pb Pb Pb Pb Pb Pb Pb Pb Pb Pb Pb Pb Pb Pb Pb Pb Pb Pb Pb B B Nb B Nb Nb Nb Nb B Nb B B Nb B Nb Nb Nb Nb B Nb B B Nb B Nb Nb Nb Nb B Nb B B Nb B Nb Nb Nb Nb B Nb B B Nb B Nb Nb Nb Nb B Nb B B Nb B Nb Nb Nb Nb B Nb B B Nb B Nb Nb Nb Nb B Nb B B Nb B Nb Nb Nb Nb B Nb B B Nb B Nb Nb Nb Nb B Nb B B Nb B Nb Nb Nb Nb B Nb", "substrate_atoms": 40, "positions_from_the_learned_potential_A": [[-7.02, -10.53, 7.1], [-5.27, -8.78, 9.47], [-7.02, -10.53, 12.04], [-5.32, -8.83, 14.28], [-5.95, -10.35, 17.02], [-7.02, -7.02, 7.1], [-5.27, -5.27, 9.47], [-7.02, -7.02, 12.04], [-5.39, -5.24, 14.43], [-7.71, -7.34, 17.1], [-7.02, -3.51, 7.1], [-5.27, -1.76, 9.47], [-7.02, -3.51, 12.04], [-5.27, -1.74, 14.38], [-7.38, -3.33, 17.74], [-3.51, -10.53, 7.1], [-8.78, -8.78, 9.47], [-3.51, -10.53, 12.04], [-8.81, -8.72, 14.4], [-9.31, -10.47, 17.66], [-3.51, -7.02, 7.1], [-1.76, -5.27, 9.47], [-3.51, -7.02, 12.04], [-1.84, -4.9, 15.39], [-4.13, -7.35, 17.02], [-3.51, -3.51, 7.1], [-1.76, -1.76, 9.47], [-3.51, -3.51, 12.04], [-1.69, -1.77, 14.39], [-4.12, -3.27, 17.02], [-3.51, -0.0, 7.1], [-5.27, -12.29, 9.47], [-3.51, 0.0, 12.04], [-5.1, -12.33, 14.53], [-3.2, -0.03, 17.07], [-0.0, -0.0, 7.1], [-8.78, -12.29, 9.47], [0.0, 0.0, 12.04], [-8.7, -12.1, 14.52], [-6.54, -0.07, 16.93], [-8.04, -10.63, 31.3], [-9.03, -9.27, 31.28], [-6.86, -8.67, 31.02], [-4.96, -7.12, 30.81], [-4.26, -9.49, 30.38], [-6.98, -5.85, 30.4], [-4.47, -4.69, 30.23], [-2.54, -7.25, 30.23], [-2.14, -4.91, 29.46], [-8.89, -10.27, 29.16], [-6.47, -9.56, 28.92], [-7.63, -8.06, 28.91], [-5.28, -7.4, 28.51], [-3.29, -5.79, 28.36], [-2.78, -8.18, 27.62], [-5.4, -4.68, 27.62], [-4.59, -10.45, 27.6], [-7.97, -5.93, 27.6], [-9.29, -10.6, 26.82], [-7.27, -8.98, 26.66], [-4.92, -8.28, 26.3], [-6.03, -6.81, 26.3], [-3.69, -6.12, 25.93], [-1.67, -4.5, 25.74], [-8.2, -6.91, 24.99], [-5.56, -10.42, 24.99], [-3.0, -9.17, 24.99], [-6.37, -4.65, 24.99], [-7.69, -9.32, 24.23], [-5.68, -7.7, 24.06], [-3.32, -7.01, 23.7], [-4.45, -5.53, 23.69], [-2.1, -4.84, 23.31], [-8.86, -10.24, 23.13], [-6.6, -5.63, 22.36], [-3.96, -9.14, 22.35], [-8.41, -7.89, 22.38], [-6.54, -10.39, 22.37], [-6.07, -8.03, 21.65], [-4.06, -6.42, 21.51], [-1.73, -5.74, 21.02], [-4.63, -11.27, 21.02], [-9.29, -10.59, 20.75], [-7.22, -8.93, 20.55], [-6.83, -11.35, 19.63], [-2.35, -7.91, 19.62], [-6.79, -6.64, 19.83], [-4.95, -9.08, 19.77], [-4.46, -6.65, 19.28], [-2.55, -5.23, 18.88], [-6.29, -3.61, 31.3], [-7.27, -2.26, 31.28], [-5.1, -1.65, 31.02], [-3.2, -0.1, 30.81], [-2.51, -2.47, 30.38], [-8.74, -12.87, 30.4], [-6.22, -11.71, 30.23], [-0.79, -0.23, 30.23], [-3.9, -11.92, 29.46], [-7.13, -3.25, 29.16], [-4.72, -2.54, 28.92], [-5.87, -1.04, 28.91], [-3.53, -0.38, 28.51], [-5.04, -12.81, 28.36], [-1.02, -1.17, 27.62], [-7.16, -11.7, 27.62], [-2.83, -3.43, 27.6], [-9.72, -12.94, 27.6], [-7.53, -3.59, 26.82], [-5.52, -1.96, 26.66], [-3.17, -1.27, 26.3], [-7.79, -13.82, 26.3], [-5.44, -13.14, 25.93], [-3.43, -11.52, 25.74], [-9.95, -13.93, 24.99], [-3.81, -3.4, 24.99], [-1.24, -2.15, 24.99], [-8.13, -11.67, 24.99], [-5.93, -2.3, 24.23], [-3.92, -0.68, 24.06], [-5.08, -14.03, 23.7], [-6.21, -12.55, 23.7], [-3.85, -11.86, 23.31], [-7.1, -3.22, 23.13], [-8.36, -12.65, 22.36], [-2.21, -2.13, 22.35], [-6.67, -0.87, 22.38], [-4.78, -3.37, 22.37], [-4.33, -1.01, 21.64], [-5.84, -13.44, 21.52], [-3.5, -12.75, 21.03], [-2.87, -4.26, 21.01], [-7.52, -3.57, 20.76], [-5.47, -1.9, 20.54], [-5.04, -4.33, 19.63], [-0.62, -0.89, 19.62], [-8.58, -13.67, 19.8], [-3.19, -2.06, 19.78], [-6.21, -13.71, 19.32], [-4.37, -12.25, 18.92]], "relaxed_positions_A": [[-7.02, -10.53, 7.1], [-5.27, -8.78, 9.47], [-7.02, -10.53, 12.04], [-5.3, -8.84, 14.29], [-5.89, -10.34, 17.04], [-7.02, -7.02, 7.1], [-5.27, -5.27, 9.47], [-7.02, -7.02, 12.04], [-5.38, -5.26, 14.36], [-7.72, -7.35, 17.12], [-7.02, -3.51, 7.1], [-5.27, -1.76, 9.47], [-7.02, -3.51, 12.04], [-5.3, -1.76, 14.37], [-7.44, -3.37, 17.76], [-3.51, -10.53, 7.1], [-8.78, -8.78, 9.47], [-3.51, -10.53, 12.04], [-8.78, -8.69, 14.36], [-9.28, -10.51, 17.74], [-3.51, -7.02, 7.1], [-1.76, -5.27, 9.47], [-3.51, -7.02, 12.04], [-1.86, -4.96, 15.35], [-4.1, -7.37, 17.04], [-3.51, -3.51, 7.1], [-1.76, -1.76, 9.47], [-3.51, -3.51, 12.04], [-1.71, -1.8, 14.39], [-4.1, -3.29, 17.02], [-3.51, -0.0, 7.1], [-5.27, -12.29, 9.47], [-3.51, 0.0, 12.04], [-5.14, -12.36, 14.56], [-3.22, -0.09, 17.07], [-0.0, -0.0, 7.1], [-8.78, -12.29, 9.47], [0.0, 0.0, 12.04], [-8.72, -12.1, 14.54], [-6.51, -0.1, 16.95], [-8.02, -10.62, 31.3], [-9.01, -9.26, 31.29], [-6.84, -8.65, 31.03], [-4.93, -7.1, 30.81], [-4.24, -9.48, 30.39], [-6.96, -5.83, 30.4], [-4.45, -4.67, 30.23], [-2.52, -7.23, 30.23], [-2.12, -4.89, 29.47], [-8.87, -10.25, 29.16], [-6.45, -9.54, 28.92], [-7.6, -8.04, 28.92], [-5.26, -7.38, 28.51], [-3.26, -5.78, 28.36], [-2.75, -8.17, 27.62], [-5.38, -4.67, 27.63], [-4.56, -10.43, 27.61], [-7.94, -5.91, 27.61], [-9.27, -10.59, 26.83], [-7.25, -8.96, 26.67], [-4.9, -8.27, 26.3], [-6.01, -6.79, 26.3], [-3.67, -6.1, 25.93], [-1.65, -4.49, 25.75], [-8.17, -6.89, 24.99], [-5.54, -10.4, 24.99], [-2.97, -9.16, 24.99], [-6.35, -4.64, 24.99], [-7.67, -9.3, 24.25], [-5.66, -7.68, 24.07], [-3.31, -7.0, 23.7], [-4.43, -5.52, 23.7], [-2.08, -4.83, 23.31], [-8.84, -10.23, 23.14], [-6.59, -5.62, 22.38], [-3.95, -9.14, 22.36], [-8.41, -7.89, 22.38], [-6.53, -10.38, 22.38], [-6.07, -8.03, 21.65], [-4.06, -6.41, 21.51], [-1.73, -5.75, 21.04], [-4.64, -11.28, 21.02], [-9.27, -10.58, 20.77], [-7.23, -8.93, 20.55], [-6.84, -11.32, 19.66], [-2.33, -7.93, 19.65], [-6.8, -6.62, 19.85], [-4.94, -9.08, 19.8], [-4.47, -6.67, 19.29], [-2.59, -5.25, 18.91], [-6.27, -3.6, 31.3], [-7.25, -2.24, 31.29], [-5.08, -1.64, 31.03], [-3.18, -0.08, 30.81], [-2.49, -2.46, 30.39], [-8.72, -12.85, 30.4], [-6.2, -11.69, 30.23], [-0.76, -0.21, 30.23], [-3.88, -11.91, 29.47], [-7.11, -3.23, 29.16], [-4.7, -2.52, 28.92], [-5.85, -1.02, 28.92], [-3.51, -0.36, 28.51], [-5.02, -12.79, 28.36], [-1.0, -1.15, 27.62], [-7.13, -11.68, 27.63], [-2.81, -3.42, 27.61], [-9.7, -12.93, 27.61], [-7.51, -3.57, 26.83], [-5.49, -1.94, 26.67], [-3.14, -1.25, 26.3], [-7.76, -13.81, 26.3], [-5.42, -13.12, 25.93], [-3.41, -11.5, 25.75], [-9.93, -13.91, 24.99], [-3.79, -3.39, 24.99], [-1.22, -2.14, 24.99], [-8.11, -11.65, 24.99], [-5.91, -2.28, 24.25], [-3.91, -0.67, 24.07], [-5.06, -14.02, 23.7], [-6.19, -12.53, 23.7], [-3.84, -11.85, 23.31], [-7.09, -3.21, 23.14], [-8.36, -12.64, 22.37], [-2.2, -2.12, 22.36], [-6.66, -0.87, 22.38], [-4.77, -3.36, 22.38], [-4.33, -1.01, 21.65], [-5.83, -13.43, 21.52], [-3.5, -12.77, 21.03], [-2.88, -4.26, 21.02], [-7.51, -3.56, 20.78], [-5.48, -1.91, 20.55], [-5.06, -4.31, 19.64], [-0.59, -0.92, 19.63], [-8.57, -13.66, 19.82], [-3.19, -2.07, 19.81], [-6.21, -13.72, 19.32], [-4.39, -12.28, 18.93]], "largest_force_eV_per_A": 0.015}, "notes_on_the_results": {"warnings": ["The joined cell has rearranged, moving an atom of Pb in Pb by 1.5 Å, and another search could end elsewhere."]}, "run_times": ["structure search with the learned potential PET-MAD and D3 (140 atoms): 325 s on 16 vCPUs (AMD EPYC).", "r²SCAN+rVV10 relaxation of a slab in our DFT code, 7 runs (40 to 140 atoms): 63 to 739 s each on 16 vCPUs (AMD EPYC, Intel Xeon).", "r²SCAN+rVV10 single point of a slab in our DFT code, 7 runs (40 to 140 atoms): 31 to 447 s each on 16 vCPUs (AMD EPYC, Intel Xeon)."]}